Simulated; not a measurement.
{"formula": "CsGd2Cu3S5", "space_group": "Cmcm", "property": "Mössbauer parameters", "of": {"nucleus": "155Gd"}, "method": {"name": "r²SCAN", "program": "dft", "known_error": "In our tests its isomer shifts missed 17 measured ones by 0.02 mm/s on average, of a range of 0.7."}, "notes": ["The parameters are for atoms at rest. Velocities are for the γ ray of 86.5 keV. The coupling is eQVzz, for the ground level's tabulated quadrupole moment Q of +1270 mb (Stone, IAEA, INDC(NDS)-0833, 2021).", "The isomer shift is against a source in SmPd₃, from the density at the nucleus by a straight line that is fitted to the measured shifts of 17 sites. Thirteen of those sites are in closely related silicides, and none is in an oxide. In our tests on three metals, Vzz was 0.4 to 1.6 times the measured one.", "Spin–orbit coupling is left out, which can move the gradients at and beside Gd. In our tests it moved some heavy elements' by next to nothing, and Bi's in Bi₂Se₃ by over half.", "The gradients are those of the magnetic state, whose order, uneven filling of the orbitals or slight distortion can give a site a gradient or an asymmetry that the structure's symmetry forbids.", "Where the asymmetry is near 1, the signs and Vzz's axis say little.", "The remaining notes are on the crystal's structure and ground state.", "The gap in r²SCAN is typically 20 to 30% too narrow, by our tests.", "r²SCAN can choose the wrong magnetic order, or give one to a crystal that really has none."], "values": {"sites": {"Gd": {"isomer_shift_mm_per_s": 0.54, "quadrupole_coupling_mm_per_s": -1.47, "Vzz_1e21_V_per_m2": -3.35, "asymmetry": 0.95, "Vzz_axis": "towards a neighbouring S"}}}, "structure": {"cell": {"a": 3.98, "b": 14.059, "c": 17.032}, "sites": [["Cs", "4c", 0, 0.0627, 0.25], ["Gd", "8f", 0, 0.1924, 0.5913], ["Cu", "4c", 0, 0.34, 0.25], ["Cu", "8f", 0, 0.4167, 0.5352], ["S", "4c", 0, 0.7713, 0.25], ["S", "8f", 0, 0.1667, 0.0678], ["S", "8f", 0, 0.4391, 0.1065]], "relaxed_in": "r²SCAN", "starting_structure": "a calculated one from the Open Quantum Materials Database"}, "ground_state": {"method": "r²SCAN", "program": "dft", "energy_above_hull_meV_per_atom": 6, "magnetic_order": "antiferromagnetic"}, "notes_on_the_results": {"notes": ["No hyperfine field is given, since in our tests at Eu and Gd its contact part was 3 to 8 times the whole measured field."]}, "run_times": {"this_property": ["r²SCAN single point with electric field gradients (44 atoms, 48 k-points, spin-polarised): 3.2 min on 16 vCPUs (Intel Xeon)."]}}